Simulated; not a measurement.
{"formula": "CrU2S6", "space_group": "P2_1/c", "property": "electric field gradients and quadrupole couplings", "method": {"name": "r²SCAN", "program": "dft", "known_error": "In our tests on 74 crystals, none a known magnet or with a U, 83 quadrupole couplings lay typically 10% from the measured ones, but small ones can be far off, and in four salts with nearly degenerate d orbitals Fe's Mössbauer splittings were mostly 1.6 to 3 times too large."}, "notes": ["The gradients are for atoms at rest. Vzz is the tensor's principal value of largest size. A coupling is the size of eQVzz/h, for the isotope's tabulated quadrupole moment Q (Stone, IAEA, INDC(NDS)-0833, 2021). A site's number counts its element's sites in the structure's order.", "Spin–orbit coupling is left out, which can move the gradients at and beside U. In our tests it moved some heavy elements' by next to nothing, and Bi's in Bi₂Se₃ by over half.", "The gradients are those of the magnetic state, whose order, uneven filling of the orbitals or slight distortion can give a site a gradient or an asymmetry that the structure's symmetry forbids. Where it makes a site's atoms differ, the largest is given. An NQR line leaves out the hyperfine field of that order, which would split it.", "The remaining notes are on the crystal's structure and ground state.", "A partly filled 5f shell has several states in r²SCAN, and a calculation can end in one that is up to 0.1 eV per atom above the lowest, with another gap and another ranking of the magnetic orders.", "The ground state's moments on uranium are the spins alone, without the orbital moments that spin–orbit coupling brings. The real moments on uranium, and their order, may be quite different, or they may vanish.", "r²SCAN puts the filled 5f levels of uranium too high and the empty ones too low, which can close a gap, and then makes its magnetic order unreliable.", "Without a U, r²SCAN can turn an insulating sulfide or selenide with moments into a metal, as r²SCAN did GaV₄S₈ in our tests, though most such metals had no gap in HSE06 either.", "r²SCAN can give a metal moments that are too large, or that the real one lacks, and can choose the wrong order."], "caution": "Some of these results are doubtful; see the notes after them.", "structure": {"cell": {"a": 6.044, "b": 6.954, "c": 10.527, "beta": 124.05}, "sites": [["Cr", "2a", 0, 0, 0], ["U", "4e", 0.3034, 0.1195, 0.7525], ["S", "4e", 0.1136, 0.0388, 0.2525], ["S", "4e", 0.2167, 0.6913, 0.0622], ["S", "4e", 0.386, 0.1718, 0.0572]], "relaxed_in": "r²SCAN", "starting_structure": "a calculated one from the Alexandria database"}, "values": {"sites": {"Cr": {"Vzz_1e21_V_per_m2": 2.37, "asymmetry": 0.35, "isotope": "53Cr", "quadrupole_coupling_size_MHz": 8.6, "highest_NQR_line_MHz": 4.39}, "U": {"Vzz_1e21_V_per_m2": null}, "S1": {"Vzz_1e21_V_per_m2": 2.98, "asymmetry": 0.1, "Vzz_axis": "towards a neighbouring Cr", "isotope": "33S", "quadrupole_coupling_size_MHz": 5.01, "highest_NQR_line_MHz": 2.51}, "S2": {"Vzz_1e21_V_per_m2": -4.25, "asymmetry": 0.8, "Vzz_axis": "at 83° to its shortest bond (to Cr)", "isotope": "33S", "quadrupole_coupling_size_MHz": 7.14, "highest_NQR_line_MHz": 3.93}, "S3": {"Vzz_1e21_V_per_m2": 2.82, "asymmetry": 0.9, "Vzz_axis": "towards a neighbouring Cr", "isotope": "33S", "quadrupole_coupling_size_MHz": 4.72, "highest_NQR_line_MHz": 2.66}}}, "ground_state": {"method": "r²SCAN", "program": "dft", "energy_above_hull_meV_per_atom": 37, "magnetic_order": "ferromagnetic"}, "notes_on_the_results": {"notes": ["In 10²¹ V/m², Vzz comes out as −13.7 (asymmetry 0.33) at U. That isn't given as a value, since the f shell may be partly filled, and this calculation can't be relied on for which of its orbitals are filled.", "By Löwdin's projections, S1's p orbital along the axis of Vzz holds 1.46 electrons, and the two across it 1.50 each on average; S2's p orbital along the axis of Vzz holds 1.57 electrons, and the two across it 1.47 each on average; S3's p orbital along the axis of Vzz holds 1.48 electrons, and the two across it 1.49 each on average. These counts move charge from anions to cations, so they compare only between sites with like neighbours, and to about 0.03 electron. In our tests an imbalance of under 0.2 electron followed the gradient poorly.", "At Cr, a coarser mesh of k-points may change the gradient by up to a quarter, or by 0.04 × 10²¹ V/m² where it is small.", "Where the asymmetry is near 1, Vzz's sign and axis say little."]}, "run_times": {"this_property": ["r²SCAN single point with electric field gradients, 2 runs (18 atoms, spin-polarised): 2.5 min (240 k-points) and 4.0 min (560 k-points) on 16 vCPUs (AMD EPYC).", "r²SCAN single point (18 atoms, 240 k-points, spin-polarised): 5.4 min on 16 vCPUs (Intel Xeon).", "Together these used 3.2 vCPU-hours."]}}